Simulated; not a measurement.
{"formula": "MgPd3Ga2", "space_group": "P4/mmm", "property": "electric field gradients and quadrupole couplings", "method": {"name": "r²SCAN", "program": "our DFT code", "known_error": "In our tests on 74 crystals, 83 quadrupole couplings of various elements lay typically 10% from the measured ones, and within 25% four times in five, though small ones can be far off."}, "notes": ["The gradients are for atoms at rest. Vzz is the tensor's principal value of largest size. A coupling is the size of eQVzz/h, for the isotope's tabulated quadrupole moment Q (Stone, IAEA, INDC(NDS)-0833, 2021). A site's number counts its element's sites in the structure's order."], "caution": "Some of these results are doubtful; see the notes after them.", "structure": {"cell": {"a": 3.068, "c": 9.54}, "sites": [["Mg", "1a", 0, 0, 0], ["Pd", "1d", 0.5, 0.5, 0.5], ["Pd", "2h", 0.5, 0.5, 0.1864], ["Ga", "2g", 0, 0, 0.3368]], "relaxed_in": "r²SCAN", "starting_structure": "a calculated one from the Alexandria database"}, "values": {"sites": {"Mg": {"Vzz_1e21_V_per_m2": -0.1, "asymmetry": 0.0, "isotope": "25Mg", "quadrupole_coupling_size_MHz": 0.459, "highest_NQR_line_MHz": 0.138}, "Pd1": {"Vzz_1e21_V_per_m2": -1.14, "asymmetry": 0.0, "isotope": "105Pd", "quadrupole_coupling_size_MHz": 18.2, "highest_NQR_line_MHz": 5.47}, "Pd2": {"Vzz_1e21_V_per_m2": 0.58, "asymmetry": 0.0, "isotope": "105Pd", "quadrupole_coupling_size_MHz": 9.29, "highest_NQR_line_MHz": 2.79}, "Ga": {"Vzz_1e21_V_per_m2": -0.63, "asymmetry": 0.0, "Vzz_axis": "along c", "isotope": "69Ga", "quadrupole_coupling_size_MHz": 2.61, "highest_NQR_line_MHz": 1.3}}}, "ground_state": {"method": "r²SCAN", "program": "our DFT code", "energy_above_hull_meV_per_atom": 47, "magnetic_order": "none"}, "notes_on_the_results": {"notes": ["At Ga, a coarser mesh of k-points changes the gradient by 7%.", "By Löwdin's projections, Ga's p orbital along the axis of Vzz holds 0.84 electrons, and the two across it 0.75 each on average. These counts move charge from anions to cations, so they compare only between sites with like neighbours, and to about 0.03 electron. In our tests an imbalance of under 0.2 electron followed the gradient poorly.", "The gradient at Pd1 and Pd2 is what is left of large parts that cancel. In our repeats of gradients over 0.3 × 10²¹ V/m² that passed our other checks, our DFT code's and VASP's sizes differed by over a quarter at 3 of 36 sites of Pd and 12 of 55 of Pt.", "At Mg, Pd1 and Pd2, a coarser mesh of k-points may change the gradient by up to a quarter, or by 0.04 × 10²¹ V/m² where it is small.", "The remaining notes are on the crystal's structure and ground state.", "Another structure of this formula, one from Alexandria in space group P-3m1, lies 23 meV per atom below the crystal."]}, "run_times": {"this_property": ["Our DFT code, r²SCAN single point with electric field gradients (6 atoms, 4,332 k-points): 11 s on 16 vCPUs (Intel Xeon).", "Our DFT code, r²SCAN single point with electric field gradients (6 atoms, 2,048 k-points): 30 s on 4 vCPUs (Intel Xeon).", "Our DFT code, r²SCAN single point (6 atoms, 972 k-points): 14 s on 4 vCPUs (Intel Xeon).", "Together these used 5.9 vCPU-minutes."]}}